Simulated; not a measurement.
{"formula": "Gd2ZrO5", "space_group": "Cmcm", "property": "electronic permittivity and Born charges", "method": {"name": "HSE06 perturbation theory, with the ions held, on the structure from r²SCAN, in its magnetic order", "program": "dft", "known_error": "In our tests of HSE06 on 15 magnetic insulators, beside four in which it gave no value or didn't finish, the electronic permittivity was typically 6% from the measured one, and no crystal's mean error was much over 10%, except in two compounds of Eu, whose values were 20 and 51% too high."}, "notes": ["The indices and the reflectance, at normal incidence, hold well below the gap and above the vibrations, and the polarisability is by Clausius and Mossotti's relation. A single permittivity is a mean over directions, and the single index and the reflectance follow from the mean electronic permittivity. The principal indices are listed lowest first, and the birefringence is their spread.", "Tensors have x along a and y in the plane of a and b, and a Born tensor is that of the atom at its site's listed position, with a row for each direction of the field. An element's sites are numbered in the structure's order.", "The structure's stability wasn't tested in HSE06.", "The remaining notes are on the crystal's structure and ground state.", "The gap in r²SCAN is typically 20 to 30% too narrow, by our tests.", "r²SCAN can choose the wrong magnetic order, or give one to a crystal that really has none."], "caution": "The crystal's structure or ground state is in some doubt; see the notes after the results.", "values": {"electronic_permittivity": 3.54, "refractive_index": 1.88, "principal_refractive_indices": [1.856, 1.887, 1.901], "birefringence": 0.046, "reflectance_below_the_gap": 0.094, "electronic_polarisability_Å3_per_formula_unit": 14.2, "electronic_permittivity_tensor": [[3.44, 0, 0], [0, 3.56, 0], [0, 0, 3.62]], "born_charges_e": [{"site": "Gd", "mean": 3.71, "tensor": [[3.52, 0, 0], [0, 4.05, 0.13], [0, 0.1, 3.56]]}, {"site": "Zr", "mean": 5.03, "tensor": [[4.69, 0, 0], [0, 4.46, 0], [0, 0, 5.93]]}, {"site": "O1", "mean": -2.47, "tensor": [[-3.71, 0, 0], [0, -1.6, 0], [0, 0, -2.11]]}, {"site": "O2", "mean": -2.5, "tensor": [[-0.98, 0, 0], [0, -3.41, -0.71], [0, -0.95, -3.11]]}, {"site": "O3", "mean": -2.49, "tensor": [[-3.03, 0, 0], [0, -2.06, 0.35], [0, 0.29, -2.36]]}]}, "structure": {"cell": {"a": 4.135, "b": 11.406, "c": 10.972}, "sites": [["Gd", "8f", 0, 0.1397, 0.0674], ["Zr", "4c", 0, 0.8252, 0.25], ["O", "4c", 0, 0.2671, 0.25], ["O", "8f", 0, 0.049, 0.6193], ["O", "8f", 0, 0.2884, 0.5883]], "relaxed_in": "r²SCAN", "starting_structure": "a calculated one, made by putting other elements into a structure from the Materials Project or the Crystallography Open Database and relaxing it with the learned potential PET-OMat"}, "ground_state": {"method": "r²SCAN", "program": "dft", "energy_above_hull_meV_per_atom": 54, "magnetic_order": "antiferromagnetic"}, "notes_on_the_results": {"notes": ["The remaining notes are on the crystal's structure and ground state.", "Learned potentials relaxed some other structures of this formula and put them higher, and DFT didn't calculate them, so one may still be lower."]}, "run_times": {"this_property": ["HSE06 single point (16 atoms, 12 k-points, spin-polarised): 34 s on 16 vCPUs (AMD EPYC).", "HSE06 DFPT permittivity and Born charges with their ground state (16 atoms, 12 k-points, spin-polarised): 10 min on 16 vCPUs (AMD EPYC).", "Together these used 3.0 vCPU-hours."]}}